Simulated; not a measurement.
{"formula": "CsSnCl3", "space_group": "Pm-3m", "property": "electric field gradients and quadrupole couplings", "method": {"name": "r²SCAN+rVV10", "program": "dft", "known_error": "In our tests on 74 crystals, 83 quadrupole couplings of various elements lay typically 10% from the measured ones, and within 25% four times in five, though small ones can be far off."}, "notes": ["The gradients are for atoms at rest. Vzz is the tensor's principal value of largest size. A coupling is the size of eQVzz/h, for the isotope's tabulated quadrupole moment Q (Stone, IAEA, INDC(NDS)-0833, 2021).", "Spin–orbit coupling is left out, which can move the gradients at and beside Sn. In our tests it moved some heavy elements' by next to nothing, and Bi's in Bi₂Se₃ by over half.", "The remaining notes are on the crystal's structure and ground state.", "A real form can lie above another if it is made at high pressure or temperature. DFT can also misrank two forms, as r²SCAN puts rutile above anatase, and hcp Co above bcc.", "With spin–orbit coupling a gap in r²SCAN+rVV10 is usually too narrow, so it needn't be nearer the real one than the gap without."], "caution": "The crystal's structure or ground state is in some doubt; see the notes after the results.", "structure": {"cell": {"a": 5.521}, "sites": [["Cs", "1a", 0, 0, 0], ["Sn", "1b", 0.5, 0.5, 0.5], ["Cl", "3c", 0, 0.5, 0.5]], "relaxed_in": "r²SCAN+rVV10", "starting_structure": "a calculated one from the Materials Project"}, "values": {"sites": {"Cs": {"Vzz_1e21_V_per_m2": 0.0}, "Sn": {"Vzz_1e21_V_per_m2": 0.0}, "Cl": {"Vzz_1e21_V_per_m2": 9.65, "asymmetry": 0.0, "Vzz_axis": "along ⟨100⟩ (towards a neighbouring Sn)", "isotope": "35Cl", "quadrupole_coupling_size_MHz": 19.1, "highest_NQR_line_MHz": 9.53}}}, "ground_state": {"method": "r²SCAN+rVV10", "program": "dft", "energy_above_hull_meV_per_atom": 27, "magnetic_order": "none"}, "notes_on_the_results": {"notes": ["Among the atoms of Cl, Vzz lies along 3 different directions.", "By Löwdin's projections, Cl's p orbital along the axis of Vzz holds 1.68 electrons, and the two across it 1.89 each on average. These counts move charge from anions to cations, so they compare only between sites with like neighbours, and to about 0.03 electron. In our tests such counts followed large changes of a gradient, but not always those of about 10%.", "The remaining notes are on the crystal's structure and ground state.", "The crystal lies 27 meV per atom above another structure of this formula, a measured one (COD 1527954) in space group P2_1/c.", "At its size, the gap in r²SCAN+rVV10 is typically 20 to 40% too narrow, by our tests, and can be under half the real one."]}, "run_times": {"this_property": ["r²SCAN+rVV10 single point with electric field gradients (5 atoms, 256 k-points): 8 s on 4 vCPUs (AMD EPYC).", "r²SCAN+rVV10 single point (5 atoms, 256 k-points): 7 s on 4 vCPUs (AMD EPYC).", "Together these used 60 vCPU-seconds."]}}